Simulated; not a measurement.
{"formula": "NdCrAsO", "space_group": "P4/nmm", "property": "electric field gradients and quadrupole couplings", "method": {"name": "r²SCAN", "program": "our DFT code", "known_error": "In our tests on 74 crystals, none a known magnet or with a U, 83 quadrupole couplings lay typically 10% from the measured ones, but small ones can be far off, and in four salts with nearly degenerate d orbitals Fe's Mössbauer splittings were mostly 1.6 to 3 times too large."}, "notes": ["The gradients are for atoms at rest. Vzz is the tensor's principal value of largest size. A coupling is the size of eQVzz/h, for the isotope's tabulated quadrupole moment Q (Stone, IAEA, INDC(NDS)-0833, 2021).", "The gradients are those of the magnetic state, whose order, uneven filling of the orbitals or slight distortion can give a site a gradient or an asymmetry that the structure's symmetry forbids. Where it makes a site's atoms differ, the largest is given. An NQR line leaves out the hyperfine field of that order, which would split it.", "In our tests on five metals of lanthanides with 4f in the core, each relaxed in both codes, our DFT code's and VASP's gradients at atoms other than the lanthanide and Pt differed by up to a quarter, and small ones and their asymmetries by more.", "Any hyperfine field from the 4f moments of Nd is left out.", "The remaining notes are on the crystal's structure and ground state.", "Nd is calculated as trivalent, with its 4f electrons held in the core, so their moment and levels are left out. Its PAW file is pslibrary's, regenerated with an added f projector that was set by agreement with VASP.", "r²SCAN can give a metal moments that are too large, or that the real one lacks, and can choose the wrong order.", "r²SCAN puts the magnetic metals Cr, Fe and Co too low in energy beside many of their compounds, so this crystal's energy above the hull may be too high."], "caution": "Some of these results are doubtful; see the notes after them.", "values": {"sites": {"Nd": {"Vzz_1e21_V_per_m2": null}, "Cr": {"Vzz_1e21_V_per_m2": 1.7, "asymmetry": 0.0, "isotope": "53Cr", "quadrupole_coupling_size_MHz": 6.17, "highest_NQR_line_MHz": 3.09}, "As": {"Vzz_1e21_V_per_m2": -1.96, "asymmetry": 0.0, "Vzz_axis": "along c", "isotope": "75As", "quadrupole_coupling_size_MHz": 14.7, "highest_NQR_line_MHz": 7.35}, "O": {"Vzz_1e21_V_per_m2": 1.13, "asymmetry": 0.0, "isotope": "17O", "quadrupole_coupling_size_MHz": 0.698, "highest_NQR_line_MHz": 0.21}}}, "structure": {"origin_choice": 2, "cell": {"a": 4.017, "c": 8.993}, "sites": [["Nd", "2c", 0.25, 0.25, 0.3676], ["Cr", "2a", 0.75, 0.25, 0], ["As", "2c", 0.25, 0.25, 0.8296], ["O", "2b", 0.75, 0.25, 0.5]], "relaxed_in": "r²SCAN", "starting_structure": "a measured one from the Crystallography Open Database"}, "ground_state": {"method": "r²SCAN", "program": "our DFT code", "energy_above_hull_meV_per_atom": 16, "magnetic_order_without_4f_moments": "antiferromagnetic"}, "notes_on_the_results": {"notes": ["In 10²¹ V/m², Vzz comes out as +7.23 (asymmetry 0.00) at Nd. That isn't given as a value, since the 4f electrons are frozen as a round shell, which leaves out their own gradient.", "By Löwdin's projections, As's p orbital along the axis of Vzz holds 1.36 electrons, and the two across it 1.35 each on average. These counts move charge from anions to cations, so they compare only between sites with like neighbours, and to about 0.03 electron. In our tests an imbalance of under 0.2 electron followed the gradient poorly.", "At Cr and O, a coarser mesh of k-points may change the gradient by up to a quarter, or by 0.04 × 10²¹ V/m² where it is small."]}, "run_times": {"this_property": ["Our DFT code, r²SCAN single point with electric field gradients, 2 runs (16 atoms, spin-polarised): 34 s (288 k-points) and 46 s (676 k-points) on 16 vCPUs (AMD EPYC).", "Our DFT code, r²SCAN single point (16 atoms, 288 k-points, spin-polarised): 40 s on 16 vCPUs (AMD EPYC).", "Together these used 32 vCPU-minutes."]}}